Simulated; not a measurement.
{"series": "Loss of PMe3 from Ga(PMe3)Z3 as a neutral molecule, in the gas", "what_changes": "the ligand Z, which stays", "about": "These values are gathered from the members' own records, and the series may have further members that aren't given here. A pair of members is compared in the methods that have both. The methods disagree on it if two put it in opposite orders, each by more than any stated margin, and it's otherwise too close to tell if one is within that margin. Signs are counted likewise. A percentage is null where the mean size is within the margin. Agreement between methods doesn't show that they're right.", "quantities": [{"quantity": "the reaction's enthalpy at 298 K, in kJ/mol", "methods_and_checks": ["Single points, in Gaussian bases, on PBE0-D3(BJ) structures, with shared vibrational and spin–orbit terms. CCSD(T) is in a triple-zeta basis, with MP2's correction to quadruple zeta. A member may never have been made. The check that follows covers only the members that are marked as within it. On 25 measured binding enthalpies of neutral ligands (mostly CO on transition metals, and amines and ethers on group 13), ωB97M-V is off by a mean of 13 kJ/mol (12%), and misses the marks that were set beforehand."], "members": [{"member": "GaH3(PMe3) (Z = H)", "note": "It's within the check.", "ωB97M-V": 93.0, "PBE0-D3(BJ)": 107.3, "r²SCAN-D4": 110.1, "ωB97M(2)": 97.7, "CCSD(T)": 97.2}, {"member": "GaMe3(PMe3) (Z = Me)", "note": "It's within the check.", "ωB97M-V": 68.3, "PBE0-D3(BJ)": 78.9, "r²SCAN-D4": 77.7, "ωB97M(2)": 72.1, "CCSD(T)": 72.6}, {"member": "GaEt3(PMe3) (Z = Et)", "note": "It's within the check.", "ωB97M-V": 77.1, "PBE0-D3(BJ)": 86.3, "r²SCAN-D4": 83.5, "ωB97M(2)": 79.5, "CCSD(T)": 80.4}, {"member": "GaF3(PMe3) (Z = F)", "note": "It's within the check.", "ωB97M-V": 156.2, "PBE0-D3(BJ)": 166.2, "r²SCAN-D4": 168.2, "ωB97M(2)": 157.6, "CCSD(T)": 156.9}, {"member": "GaCl3(PMe3) (Z = Cl)", "note": "It's within the check.", "ωB97M-V": 144.4, "PBE0-D3(BJ)": 156.8, "r²SCAN-D4": 154.2, "ωB97M(2)": 147.0, "CCSD(T)": 144.4}, {"member": "GaBr3(PMe3) (Z = Br)", "note": "It's within the check.", "ωB97M-V": 141.3, "PBE0-D3(BJ)": 154.2, "r²SCAN-D4": 149.0, "ωB97M(2)": 145.0, "CCSD(T)": 144.5}], "agreement": {"margin": 4.0, "all methods": {"on_each_member's_sign": {"agree": 6, "disagree": 0}, "on_each_pair's_order": {"agree": 14, "disagree": 0, "too_close_to_tell": 1}}, "PBE0-D3(BJ) against ωB97M-V": {"on_each_member's_sign": {"agree": 6, "disagree": 0}, "on_each_pair's_order": {"agree": 14, "disagree": 0, "too_close_to_tell": 1}, "mean_difference": 11.6, "mean_absolute_difference_as_percent_of_the_mean_size": 10.2, "mean_absolute_difference_in_changes_between_members_as_percent_of_their_mean_size": 5.2}, "r²SCAN-D4 against ωB97M-V": {"on_each_member's_sign": {"agree": 6, "disagree": 0}, "on_each_pair's_order": {"agree": 14, "disagree": 0, "too_close_to_tell": 1}, "mean_difference": 10.4, "mean_absolute_difference_as_percent_of_the_mean_size": 9.2, "mean_absolute_difference_in_changes_between_members_as_percent_of_their_mean_size": 9.7}, "ωB97M(2) against ωB97M-V": {"on_each_member's_sign": {"agree": 6, "disagree": 0}, "on_each_pair's_order": {"agree": 14, "disagree": 0, "too_close_to_tell": 1}, "mean_difference": 3.1, "mean_absolute_difference_as_percent_of_the_mean_size": 2.7, "mean_absolute_difference_in_changes_between_members_as_percent_of_their_mean_size": 3.2}, "CCSD(T) against ωB97M-V": {"on_each_member's_sign": {"agree": 6, "disagree": 0}, "on_each_pair's_order": {"agree": 14, "disagree": 0, "too_close_to_tell": 1}, "mean_difference": 2.62, "mean_absolute_difference_as_percent_of_the_mean_size": 2.3, "mean_absolute_difference_in_changes_between_members_as_percent_of_their_mean_size": 4.7}}}, {"quantity": "the length of the bond that breaks, in Å", "methods_and_checks": ["Relaxed in PBE0-D3(BJ), in the DFT code. On 33 measured gas-phase bond lengths, PBE0-D3(BJ) is off by a mean of 0.009 Å (0.5%), and passes the marks that were set beforehand."], "members": [{"member": "GaH3(PMe3) (Z = H)", "PBE0-D3(BJ)": 2.427}, {"member": "GaMe3(PMe3) (Z = Me)", "PBE0-D3(BJ)": 2.486}, {"member": "GaEt3(PMe3) (Z = Et)", "PBE0-D3(BJ)": 2.501}, {"member": "GaF3(PMe3) (Z = F)", "PBE0-D3(BJ)": 2.386}, {"member": "GaCl3(PMe3) (Z = Cl)", "PBE0-D3(BJ)": 2.375}, {"member": "GaBr3(PMe3) (Z = Br)", "PBE0-D3(BJ)": 2.375}]}]}